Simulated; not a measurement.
{"material": "Fd-3m PrPt₂(100) on Fm-3m Cu(100)", "family": "joints between two conductors", "design": {"substrate": "Cu", "film": "PrPt2", "fit": 1}, "method": "One abrupt interface between two stoichiometric slabs in vacuum, at 0 K, with the film strained to the substrate. Indices are on the axes of each space group's standard setting. Each crystal was relaxed beforehand in r²SCAN+rVV10 in VASP. The learned potential PET-MAD ranked its faces and endings, and with D3 chose the arrangement, and but for magnetic metals and some other magnets set the film's thinning and inner displacements and each slab's far face, which DFT holds as they are. r²SCAN+rVV10 in our DFT code (PAW, 480 eV, dipole correction) relaxed up to 6 Å on each side of the interface, and the same atoms of each slab alone, for up to three pairs of endings. The values are those of the pair with the highest work of separation less the cost of its two cuts, which is the potential's less what the bare slabs gain in DFT.", "check_against_measurements": {"summary": "The works were compared with published values for 30 pairs. The 6 pairs of solid elements, whose values rest on estimated surface energies, were 0.27 J/m² off (root mean square), but the 24 of a metal on a carbide, nitride or boride, mostly measured as liquid drops and then raised by 28% (the median by which the solid metals' calculated surface energies exceed their liquids' measured surface tensions), were 1.3 J/m² too high on average, and their differences hardly beat predicting none (1.15 against 1.26 J/m²). The work functions of 41 faces, nearly all of elements, were 0.31 eV off, and 0.11 eV too low on average. Works between other compounds, and the distance, are unchecked. About a fifth of the library was added after this comparison: most of its magnets, ordered alloys and semimetals, every crystal of over 24 atoms, and those with Pr, Nd or a noble gas.", "properties": {"work of separation": {"bar": "missed, with an error in a change of 1.18 J/m², against a bar of 0.45 and 1.44 for predicting no change", "least_change_taken_as_resolved": "1.45 J/m²"}, "contact potential": {"bar": "missed, with an error in a change of 0.41 eV, against a bar of 0.30 and 0.82 for predicting no change", "least_change_taken_as_resolved": "0.45 eV"}}}, "warnings": ["The 4f electrons of Pr are held in the core, as for a trivalent atom, by pslibrary's PAW files with an added f projector that was set by agreement with VASP.", "Nothing tests how far the two crystals would react in time, or whether this interface could be grown. Other faces, endings or oxygen contents can give very different values."], "substrate": {"formula": "Cu", "space_group": "Fm-3m", "lattice_lengths_A": [3.569, 3.569, 3.569], "face": "(100)", "cells_in_the_ending": 1, "outer_planes_before_relaxing": "Cu, Cu at 1.8 Å", "bare_work_function_eV": 4.6}, "film": {"formula": "PrPt2", "space_group": "Fd-3m", "lattice_lengths_A": [7.769, 7.769, 7.769], "face": "(100)", "cells_in_the_ending": 1, "outer_planes_before_relaxing": "Pt₂, Pr at 1.0 Å, Pt₂ at 1.9 Å, Pr at 2.9 Å", "on_the_relaxed_bare_face": "each element's outermost atom lies at a depth of 0.0 Å for Pt and 0.5 Å for Pr", "note": "The lattice lengths are the unstrained crystal's, and the bare levels the strained film's.", "bare_work_function_eV": 4.23}, "fit": "1 cell of PrPt₂(100) on 5 of Cu(100), with [01-1] along [01-3], in 31.9 Å² and 53 atoms; the film is strained by +2.7% and +2.7% in the plane and −3.5% along its normal", "values": {"work_of_separation_J_per_m2": 2.96, "shortest_distance_across_A": 2.51, "contact_potential_eV": -0.37}, "standard_errors": {}, "definitions": {"work_of_separation_J_per_m2": "The energy to part the interface into two relaxed slabs, with the film still strained.", "shortest_distance_across_A": "The shortest distance between an atom of the substrate and one of the film.", "contact_potential_eV": "The film's work function less the substrate's, on the bare faces that join."}, "search": ["the learned potential PET-MAD, with D3's dispersion, relaxed 30 placings of 3 pairs of endings, and has a work of separation of 3.06 J/m² for this one", "PrPt₂ ends, before relaxing and in one cell of its face, in Pt₂, Pr at 1.0 Å, Pt₂ at 1.9 Å, Pr at 2.9 Å", "the potential has no spin, and was given La in place of Pr"], "other_endings": ["in the same DFT with PrPt₂ ending in Pr, Pt₂ at 1.0 Å, Pr at 1.9 Å, Pt₂ at 2.9 Å, which ranks 0.45 J/m² behind: contact potential −1.70 eV and work of separation 2.42 J/m², with a bare work function of 2.90 eV for PrPt₂ and Pt–Cu nearest across (its joined cell's furthest atom, of Pr, moved 0.38 Å)", "in the same DFT with PrPt₂ ending in Pt, Pr at 1.0 Å, Pt₂ at 1.9 Å, Pr at 2.9 Å (the cut goes through a plane of Pt₂, and leaves it partly filled, with Pt), which ranks 0.49 J/m² behind: contact potential −0.89 eV and work of separation 2.50 J/m², with a bare work function of 3.71 eV for PrPt₂ and Pt–Cu nearest across (its joined cell's furthest atom, of Pt, moved 0.39 Å)"], "bonding": "shortest distance across 2.51 Å (Pt–Cu, the film's atom first); contacts within 1.17 times their covalent radii and 0.7 Å of both atoms' shortest: Pt–Cu 25.1 per nm² at 2.51–2.87 Å, Pr–Cu 12.6 per nm² at 3.08–3.11 Å", "structure": {"cell_A": [[2.524, 5.048, 0.0], [-5.048, 2.524, 0.0], [0.0, 0.0, 35.84]], "symbols": "Cu Cu Cu Cu Cu Cu Cu Cu Cu Cu Cu Cu Cu Cu Cu Cu Cu Cu Cu Cu Cu Cu Cu Cu Cu Cu Cu Cu Cu Cu Cu Cu Cu Cu Cu Pr Pt Pt Pr Pt Pt Pr Pt Pt Pr Pt Pt Pr Pt Pt Pr Pt Pt", "substrate_atoms": 35, "positions_from_the_learned_potential_A": [[-2.52, 2.52, 6.6], [-1.26, 3.78, 8.32], [-2.52, 2.52, 10.1], [-1.26, 3.79, 11.85], [-2.52, 2.52, 13.6], [-1.26, 3.78, 15.38], [-2.58, 2.51, 17.18], [-2.52, 5.05, 6.6], [-1.26, 6.31, 8.32], [-2.52, 5.05, 10.1], [-1.26, 6.31, 11.85], [-2.52, 5.04, 13.6], [-1.25, 6.28, 15.38], [-2.51, 4.99, 17.11], [-2.52, 7.57, 6.6], [-3.79, 3.78, 8.32], [-5.05, 2.52, 10.1], [-3.79, 3.79, 11.85], [-5.05, 2.52, 13.61], [-3.78, 3.78, 15.33], [-2.52, 7.57, 17.01], [0.0, 2.52, 6.6], [1.26, 3.78, 8.32], [0.0, 2.52, 10.1], [1.26, 3.79, 11.85], [-0.0, 2.53, 13.6], [1.26, 3.78, 15.33], [-0.0, 2.59, 17.12], [0.0, 5.05, 6.6], [-1.26, 1.26, 8.32], [0.0, 5.05, 10.1], [-1.26, 1.26, 11.85], [0.0, 5.05, 13.6], [-1.27, 1.3, 15.38], [0.06, 5.07, 17.17], [-3.79, 5.04, 29.24], [-1.19, 6.89, 28.35], [1.19, 5.71, 28.35], [-1.27, 3.78, 27.44], [-4.41, 3.79, 26.56], [-3.17, 6.28, 26.56], [0.0, 6.3, 25.57], [0.0, 3.14, 24.64], [-2.52, 4.4, 24.64], [-2.53, 7.55, 23.64], [-0.6, 5.01, 22.74], [-1.92, 2.54, 22.74], [-3.8, 5.03, 21.77], [-1.32, 6.85, 20.92], [-1.21, 0.69, 20.92], [-1.26, 3.79, 19.68], [-4.23, 3.72, 19.07], [1.71, 3.83, 19.07]], "relaxed_positions_A": [[-2.52, 2.52, 6.6], [-1.26, 3.78, 8.32], [-2.52, 2.52, 10.1], [-1.26, 3.79, 11.85], [-2.52, 2.52, 13.63], [-1.26, 3.78, 15.42], [-2.57, 2.5, 17.22], [-2.52, 5.05, 6.6], [-1.26, 6.31, 8.32], [-2.52, 5.05, 10.1], [-1.26, 6.31, 11.85], [-2.52, 5.04, 13.63], [-1.25, 6.28, 15.41], [-2.51, 4.97, 17.17], [-2.52, 7.57, 6.6], [-3.79, 3.78, 8.32], [-5.05, 2.52, 10.1], [-3.79, 3.79, 11.85], [-5.05, 2.52, 13.63], [-3.78, 3.79, 15.38], [-2.52, 7.57, 17.05], [0.0, 2.52, 6.6], [1.26, 3.78, 8.32], [0.0, 2.52, 10.1], [1.26, 3.79, 11.85], [-0.0, 2.53, 13.63], [1.26, 3.78, 15.38], [-0.01, 2.6, 17.18], [0.0, 5.05, 6.6], [-1.26, 1.26, 8.32], [0.0, 5.05, 10.1], [-1.26, 1.26, 11.85], [-0.0, 5.05, 13.63], [-1.27, 1.29, 15.41], [0.05, 5.07, 17.22], [-3.79, 5.05, 29.23], [-1.19, 6.89, 28.34], [1.18, 5.71, 28.34], [-1.27, 3.78, 27.43], [-4.41, 3.8, 26.55], [-3.17, 6.28, 26.55], [-0.0, 6.31, 25.56], [-0.0, 3.15, 24.63], [-2.52, 4.41, 24.63], [-2.53, 7.56, 23.66], [-0.59, 5.02, 22.76], [-1.93, 2.54, 22.75], [-3.79, 5.04, 21.8], [-1.33, 6.85, 20.93], [-1.2, 0.71, 20.93], [-1.26, 3.79, 19.73], [-4.24, 3.72, 19.1], [1.72, 3.84, 19.09]], "largest_force_eV_per_A": 0.01}, "run_times": ["structure search with the learned potential PET-MAD and D3 (53 atoms): 92 s on 16 vCPUs (Intel Xeon).", "r²SCAN+rVV10 relaxation of a slab in our DFT code, 7 runs (18 to 53 atoms): 29 to 193 s each on 16 vCPUs (AMD EPYC).", "r²SCAN+rVV10 single point of a slab in our DFT code, 7 runs (18 to 53 atoms): 15 to 128 s each on 16 vCPUs (AMD EPYC, Intel Xeon)."]}